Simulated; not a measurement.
{"formula": "SrCu2F6", "space_group": "C2/m", "property": "infrared spectrum", "method": {"name": "r²SCAN, from the harmonic vibrations at Γ and the Born charges, with those charges from Berry phases, and with the electronic permittivity in HSE06", "program": "dft", "known_error": "In our tests of r²SCAN on 200 measured infrared and Raman lines of 41 crystals, half of the frequencies were within 1.6% and nine in ten within 7%, soft ones worst, but no intensity was compared with a measurement; none of those tests was on a magnet."}, "notes": ["In our tests HSE06's electronic permittivity was 5% below the measured one in MnO, and 7 to 25% below PBEsol+U's in four oxides.", "By symmetry, the optical modes are 6Ag + 6Bg, seen in Raman spectra alone; and 5Au + 7Bu, seen in infrared spectra alone.", "Only a few kinds of bond are examined in naming a mode's motion, so it may also stretch others.", "The lines are at their harmonic, transverse frequencies. Stability away from Γ wasn't calculated. Intensities are areas, averaged over directions and for a mole of the formula as it's written. A relative one has the largest as 100, and is null where symmetry forbids the line. Brackets give the direction of the field that is absorbed. Only the main shares of the kinetic energy are given.", "The remaining notes are on the crystal's structure and ground state.", "r²SCAN can choose the wrong magnetic order, or give one to a crystal that really has none."], "caution": "The crystal's structure or ground state is in some doubt; see the notes after the results.", "structure": {"cell": {"a": 5.653, "b": 8.763, "c": 5.216, "beta": 94.78}, "sites": [["Sr", "2a", 0, 0, 0], ["Cu", "4h", 0, 0.3312, 0.5], ["F", "4i", 0.3678, 0, 0.2924], ["F", "8j", 0.1607, 0.1857, 0.7176]], "relaxed_in": "r²SCAN", "starting_structure": "a calculated one from the Alexandria database"}, "values": {"infrared_active_lines": 12, "strongest_line_cm-1": 450, "its_intensity_km_per_mol": 469, "total_intensity_km_per_mol": 1782, "highest_polar_longitudinal_frequency_cm-1": 553, "lines": [{"frequency_cm-1": 83, "symmetry": "Bu (⊥ b)", "relative_intensity": 15, "raman_active": false, "kinetic_energy": "F 65%, Sr 33%"}, {"frequency_cm-1": 88, "symmetry": "Bg", "relative_intensity": null, "raman_active": true, "kinetic_energy": "F 73%, Cu 27%"}, {"frequency_cm-1": 115, "symmetry": "Au (∥ b)", "relative_intensity": 17, "raman_active": false, "kinetic_energy": "Sr 54%, F 41%"}, {"frequency_cm-1": 133, "symmetry": "Bu (⊥ b)", "relative_intensity": 2, "raman_active": false, "kinetic_energy": "Sr 53%, Cu 25%, F 21%"}, {"frequency_cm-1": 141, "symmetry": "Ag", "relative_intensity": null, "raman_active": true, "kinetic_energy": "F 97%"}, {"frequency_cm-1": 146, "symmetry": "Bg", "relative_intensity": null, "raman_active": true, "kinetic_energy": "Cu 88%"}, {"frequency_cm-1": 167, "symmetry": "Bu (⊥ b)", "relative_intensity": 0, "raman_active": false, "kinetic_energy": "F 73%, Cu 15%"}, {"frequency_cm-1": 182, "symmetry": "Bg", "relative_intensity": null, "raman_active": true, "kinetic_energy": "F 56%, Cu 44%"}, {"frequency_cm-1": 192, "symmetry": "Bu (⊥ b)", "relative_intensity": 78, "raman_active": false, "kinetic_energy": "F 64%, Cu 28%"}, {"frequency_cm-1": 194, "symmetry": "Ag", "relative_intensity": null, "raman_active": true, "kinetic_energy": "F 85%, Cu 15%"}, {"frequency_cm-1": 197, "symmetry": "Au (∥ b)", "relative_intensity": 1, "raman_active": false, "kinetic_energy": "F 65%, Cu 23%"}, {"frequency_cm-1": 224, "symmetry": "Ag", "relative_intensity": null, "raman_active": true, "kinetic_energy": "F 95%"}, {"frequency_cm-1": 231, "symmetry": "Bu (⊥ b)", "relative_intensity": 20, "raman_active": false, "kinetic_energy": "F 49%, Sr 38%"}, {"frequency_cm-1": 251, "symmetry": "Ag", "relative_intensity": null, "raman_active": true, "kinetic_energy": "Cu 52%, F 48%"}, {"frequency_cm-1": 255, "symmetry": "Au (∥ b)", "relative_intensity": 12, "raman_active": false, "kinetic_energy": "F 93%"}, {"frequency_cm-1": 279, "symmetry": "Bg", "relative_intensity": null, "raman_active": true, "kinetic_energy": "F 86%"}, {"frequency_cm-1": 296, "symmetry": "Bg", "relative_intensity": null, "raman_active": true, "kinetic_energy": "F 98%"}, {"frequency_cm-1": 338, "symmetry": "Bu (⊥ b)", "relative_intensity": 12, "raman_active": false, "kinetic_energy": "F 96%", "motion": "stretches Cu–F"}, {"frequency_cm-1": 417, "symmetry": "Au (∥ b)", "relative_intensity": 71, "raman_active": false, "kinetic_energy": "F 77%, Cu 23%", "motion": "stretches Cu–F"}, {"frequency_cm-1": 450, "symmetry": "Bu (⊥ b)", "relative_intensity": 100, "raman_active": false, "kinetic_energy": "F 63%, Cu 37%", "motion": "stretches Cu–F"}, {"frequency_cm-1": 461, "symmetry": "Bg", "relative_intensity": null, "raman_active": true, "kinetic_energy": "F 75%, Cu 25%", "motion": "stretches Cu–F"}, {"frequency_cm-1": 461, "symmetry": "Ag", "relative_intensity": null, "raman_active": true, "kinetic_energy": "F 91%", "motion": "stretches Cu–F"}, {"frequency_cm-1": 467, "symmetry": "Au (∥ b)", "relative_intensity": 51, "raman_active": false, "kinetic_energy": "F 89%", "motion": "stretches Cu–F"}, {"frequency_cm-1": 495, "symmetry": "Ag", "relative_intensity": null, "raman_active": true, "kinetic_energy": "F 84%, Cu 16%", "motion": "stretches Cu–F"}]}, "ground_state": {"method": "r²SCAN", "program": "dft", "energy_above_hull_meV_per_atom": 41, "magnetic_order": "antiferromagnetic"}, "notes_on_the_results": {"notes": ["The Born charges, as means over directions and each element's atoms, are 2.55 for Sr, 1.97 for Cu and −1.08 for F. A line's dipole needn't follow from the mean Born charges, since their principal values run from 1.56 to 2.32 for Cu and from −1.53 to −0.56 for F.", "The remaining notes are on the crystal's structure and ground state.", "The crystal's relaxation began in space group P-31m with 9 atoms in the primitive cell, and didn't keep that symmetry.", "Without a U, the gap in r²SCAN of a compound with moments on an open d shell can be several times too narrow."]}, "run_times": {"this_property": ["r²SCAN finite-difference Γ-point phonons with their ground state (18 atoms, 60 k-points, spin-polarised): 3.9 min on 16 vCPUs (Intel Xeon).", "r²SCAN single point with Berry-phase polarisation, 16 runs (18 atoms, 120 k-points, spin-polarised): 22 to 68 s each on 16 vCPUs (Intel Xeon), summing to 13 min.", "HSE06 single point (18 atoms, 16 k-points, spin-polarised): 28 s on 16 vCPUs (Intel Xeon).", "HSE06 DFPT permittivity and Born charges with their ground state (18 atoms, 16 k-points, further k-points of its own for the field's response, spin-polarised): 3.5 min on 32 vCPUs (Intel Xeon).", "Together these used 6.4 vCPU-hours."]}}